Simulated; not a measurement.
{"formula": "C9H11Cl3N2O3", "space_group": "P-1", "property": "relaxed structure and formation energy", "method": {"name": "r²SCAN+rVV10", "program": "dft", "known_error": "On molecular and organic crystals with hydrogen in our tests, none with a Hubbard U, it put 14 formation energies 0.1 eV per atom below their measured enthalpies, and made volumes 5% too small, on average. Its competing phases and elements may have used any of our builds. Put on one zero, their energies agreed within 0.13 meV per atom in nine of ten, but about one magnetic run in fifty ended in another state."}, "notes": ["The hull is built from a list of measured and predicted phases of these elements, in the same method. Most of those were relaxed by a learned potential and then loosely by DFT, which in a few left the potential's cell as it was.", "The formation energy leaves out zero-point energy, which matters with so much hydrogen, and in our tests those of compounds rich in N–H bonds lay 0.06 to 0.19 eV per atom below their measured enthalpies.", "The cohesive energy is relative to free atoms, and not to free molecules.", "An organic compound can lie far above the hull and still keep, since its bonds change only over high barriers.", "The groups are judged by their atoms' distances, and leave out bonds to metals.", "A label such as C1 counts that element's sites, in the structure's order.", "The formation energy is relative to graphite, H₂ molecules, O₂ molecules, N₂ molecules and Cl₂ molecules.", "Our list of phases has no other structure of this formula, so none was compared.", "In a crystal of molecules, the gap in r²SCAN+rVV10 was typically 35 to 45% narrower than by G₀W₀ in our tests."], "structure": {"cell": {"a": 8.081, "b": 8.478, "c": 9.45, "alpha": 102.07, "beta": 103.94, "gamma": 95.38}, "sites": [["C", "2i", 0.1521, 0.0649, 0.385], ["C", "2i", 0.1854, 0.2761, 0.9695], ["C", "2i", 0.2485, 0.119, 0.9968], ["C", "2i", 0.2722, 0.5167, 0.4939], ["C", "2i", 0.2715, 0.975, 0.3341], ["C", "2i", 0.2976, 0.7142, 0.74], ["C", "2i", 0.3181, 0.9964, 0.2025], ["C", "2i", 0.3374, 0.8531, 0.4052], ["C", "2i", 0.3473, 0.6869, 0.5923], ["H", "2i", 0.1321, 0.4961, 0.4732], ["H", "2i", 0.1576, 0.7032, 0.7186], ["H", "2i", 0.1622, 0.0162, 0.9138], ["H", "2i", 0.177, 0.8556, 0.5386], ["H", "2i", 0.3027, 0.4987, 0.3859], ["H", "2i", 0.3244, 0.4254, 0.5506], ["H", "2i", 0.341, 0.6226, 0.7998], ["H", "2i", 0.355, 0.8347, 0.8119], ["H", "2i", 0.3796, 0.1197, 0.9852], ["H", "2i", 0.4877, 0.7039, 0.6136], ["H", "2i", 0.4731, 0.8167, 0.2708], ["O", "2i", 0.2398, 0.1103, 0.1436], ["O", "2i", 0.418, 0.9191, 0.1452], ["O", "2i", 0.4563, 0.7761, 0.36], ["N", "2i", 0.0528, 0.1389, 0.4278], ["N", "2i", 0.2853, 0.814, 0.5169], ["Cl", "2i", 0.0214, 0.7134, -0.003], ["Cl", "2i", 0.1719, 0.274, 0.7784], ["Cl", "2i", 0.3308, 0.4496, 0.0894]], "relaxed_in": "r²SCAN+rVV10", "before_relaxation": {"source": "a measured one from the Crystallography Open Database", "space_group": "P-1", "cell": {"a": 8.346, "b": 8.757, "c": 9.643, "alpha": 100.73, "beta": 103.06, "gamma": 94.02}, "sites": [["C", "2i", 0.1504, 0.0637, 0.3806], ["C", "2i", 0.1881, 0.2681, 0.967], ["C", "2i", 0.2508, 0.1158, 0.9962], ["C", "2i", 0.2586, 0.5272, 0.4873], ["C", "2i", 0.2693, 0.9745, 0.3286], ["C", "2i", 0.2961, 0.7122, 0.7298], ["C", "2i", 0.3161, 0.9965, 0.2003], ["C", "2i", 0.3311, 0.8533, 0.3986], ["C", "2i", 0.3358, 0.6852, 0.5798], ["H", "2i", 0.142, 0.521, 0.471], ["H", "2i", 0.18, 0.712, 0.718], ["H", "2i", 0.184, 0.029, 0.928], ["H", "2i", 0.194, 0.866, 0.559], ["H", "2i", 0.288, 0.514, 0.397], ["H", "2i", 0.298, 0.447, 0.536], ["H", "2i", 0.333, 0.631, 0.778], ["H", "2i", 0.351, 0.81, 0.786], ["H", "2i", 0.363, 0.115, 0.989], ["H", "2i", 0.453, 0.69, 0.594], ["H", "2i", 0.467, 0.803, 0.264], ["O", "2i", 0.2394, 0.1077, 0.141], ["O", "2i", 0.414, 0.9211, 0.143], ["O", "2i", 0.4463, 0.7746, 0.3541], ["N", "2i", 0.0541, 0.1332, 0.4238], ["N", "2i", 0.2787, 0.813, 0.508], ["Cl", "2i", 0.0125, 0.7168, 0.0031], ["Cl", "2i", 0.1802, 0.268, 0.7807], ["Cl", "2i", 0.3222, 0.4331, 0.0784]]}}, "values": {"formation_energy_eV_per_atom": -0.324, "energy_above_hull_meV_per_atom": 299, "cohesive_energy_eV_per_atom": 4.51, "band_gap_eV": 3.8, "gap_is_direct": false, "least_direct_gap_eV": 3.83, "density_g_per_cm3": 1.65, "volume_Å3_per_atom": 10.85, "magnetic_order": "none", "covalent_groups_of_non_metals_per_formula_unit": {"C9H11Cl3N2O3": 1}, "dimensions_of_bonding": 0, "is_polar": false, "nearest_neighbours_Å": {"H–O": 1.01, "H–N": 1.02, "C–H": 1.09, "C–N": 1.16, "C–O": 1.24, "C–C": 1.4, "C–Cl": 1.78}, "neighbours": {"C1": "1 N at 1.16 Å and 1 C at 1.40 Å (N–C–C 180°)", "C2": "1 C at 1.52 Å and 3 Cl at 1.78 Å", "C3": "2 H at 1.09 Å (110° apart), 1 O at 1.42 Å and 1 C at 1.52 Å (O–C–C 107°)", "C4 and C6": "3 H at 1.09 Å and 1 C at 1.52 Å", "C5": "3 C (1 at 1.40 and 2 at 1.42 Å)", "C7": "2 O at 1.24 and 1.35 Å and 1 C at 1.42 Å", "C8": "1 O at 1.32 Å, 1 N at 1.32 Å and 1 C at 1.42 Å", "C9": "1 H at 1.09 Å, 1 N at 1.47 Å and 2 C at 1.52 Å", "H1, H2, H3, H5, H6, H7, H8, H9 and H10": "1 C at 1.09 Å", "H4": "1 N at 1.02 Å, facing 1 N at 1.96 Å (N–H···N 162°)", "H11": "1 O at 1.01 Å, facing 1 O at 1.62 Å (O–H···O 151°)", "O1": "2 C at 1.35 and 1.42 Å (117° apart)", "O2": "1 C at 1.24 Å", "O3": "1 H at 1.01 Å and 1 C at 1.32 Å", "N1": "1 C at 1.16 Å", "N2": "1 H at 1.02 Å and 2 C at 1.32 and 1.47 Å (C–N–C 125°)", "Cl1, Cl2 and Cl3": "1 C at 1.78 Å"}, "lowest_mixture_of_other_formulas": [{"formula": "NH4Cl", "space_group": "P-43m", "share_of_atoms": 0.429, "formation_energy_eV_per_atom": -0.706, "structure_is_from": "the Materials Project"}, {"formula": "C", "share_of_atoms": 0.286}, {"formula": "(H3O)Cl", "space_group": "R3m", "share_of_atoms": 0.179, "formation_energy_eV_per_atom": -0.969, "structure_is_from": "the Materials Project"}, {"formula": "CO2", "space_group": "Pa-3", "share_of_atoms": 0.107, "formation_energy_eV_per_atom": -1.384, "structure_is_from": "the Materials Project"}], "energy_above_that_mixture_meV_per_atom": 299}, "measured": ["Measured at 293 K: a = 8.346 Å, b = 8.757 Å, c = 9.643 Å, α = 100.73°, β = 103.06° and γ = 94.02° (Journal of Organic Chemistry, 2004; COD 4020768). The relaxed volume is 9.3% smaller. In the measured cell, the relaxed fractional coordinates put every atom but H within 0.17 Å of its measured place, and every H within 0.33 Å. A measured place of H is often rough, above all where it was found with X-rays, which hardly see H and put it too near the atom that it is bonded to."], "notes_on_the_results": {"notes": ["DFT reaches this structure both by itself and after a learned potential has taken the relaxation's first steps. No distortion of lower symmetry was looked for, except any that an order of spins or orbitals brings, so the crystal may be unstable against one.", "Its volume ends 9% smaller than in the measured structure from which it began. The calculation leaves out thermal and zero-point expansion.", "The strongest bonds, judged by their lengths, form separate C₉H₁₁O₃N₂Cl₃ groups, and the shortest contact between those is H–N at 1.96 Å. Between atoms other than H it is N–N at 2.95 Å.", "No moments survive from a start with parallel spins.", "The band gap is indirect, from Γ to a point near k = (0.08, 0.34, −0.2). At their nearest, the two edges' k-points lie 0.28 Å⁻¹ apart. The least direct gap lies at Γ. Here k is in the reciprocal axes of the conventional cell."]}, "run_times": {"relaxation_and_ground_state": ["The learned potential PET-MAD, first guess at the structure, which DFT may not use (56 atoms): 30 s on 4 vCPUs (AMD EPYC).", "r²SCAN+rVV10 single point, 2 runs (56 atoms, 18 k-points, spin-polarised): 15 to 22 s each on 16 vCPUs (Intel Xeon).", "r²SCAN+rVV10 relaxation, 4 runs (56 atoms): from 6 s (18 k-points, 2 steps) to 33 s (80 k-points, 2 steps) on 16 vCPUs, summing to 1.7 min.", "r²SCAN+rVV10 single point with band energies, 2 runs (56 atoms, 18 k-points): 7 s (bands at 23 k-points) and 15 s (bands at 97 k-points) on 16 vCPUs (AMD EPYC).", "Together these used 45 vCPU-minutes."]}}